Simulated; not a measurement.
{"fragment": "CH4", "formula": "CH4", "covered_by": "I*, 6 in the cell, or 5.8 a nm²", "face": "Ir(111)", "about": "Part of a network of reactions for the thermal atomic layer deposition of Ir on itself. The slab was cut from the crystal at rev-vdW-DF2's lattice (a = 3.859 Å), and is 11.1 Å thick, with its lowest 67% of atoms held. In rev-vdW-DF2's tests of this slab with Cl, CO and an adatom, a finer k-mesh than the energies' moved an energy of adsorption by up to 0.02 eV (1.0%), a wider cell (where the site was the same) by 0.05 eV (2.3%), and more held layers by 0.06 eV (2.9%), where the percentages are of those energies' mean size.", "method": "Plane-wave PAW DFT in our DFT code. rev-vdW-DF2 made the structures and vibrations, from starts that learned potentials proposed, and r²SCAN+rVV10, optB88-vdW and RPBE are single points on those structures. optB88-vdW is close kin to rev-vdW-DF2, so their agreement shows little. RPBE has no dispersion, so it binds large fragments too weakly, to the slab and to each other. A star marks what is adsorbed. Energies are electronic, with no zero-point energy unless they say so. PET-MAD ran with D3 dispersion. The slab is Ir96, with its lowest 64 atoms held, in a cell of 1.03 nm² by 30 Å, with a dipole correction. Its k-mesh is 2×2 shifted for structures and 3×3 shifted for energies, which are extrapolated from a Gaussian smearing of 0.2 eV. Each energy had a search for lower electronic states. rev-vdW-DF2's also tested for a magnet, and the other methods have spin only where it found one. In a bond or a structure the slab's atoms are marked (s) and the layer's (l), and z is from the slab's highest atom under the layer alone. Atoms count as bonded within 1.22 times the sum of their covalent radii plus 0.1 Å, and hollows of different stacking aren't told apart. Wavenumbers are with the slab held still, so by the reduced mass the stretch of a bond to one of its atoms is too low, by up to about half where that atom is much the lighter. The layer is held still too, so the stretch of a heavy atom's bond to one of its light atoms can be several times too low. The layer's copies are spectators, and whatever the equation names is added to them. Every structure has that same count, which stay whole on the slab but are arranged anew, and its energy is taken against the layer alone, as its own search arranged it, which needn't be the lowest way. What is added can squeeze the spectators into the rest of a small cell, which can cost more than on a wide face at this coverage. Only a metal atom that is added, bare or in a complex, may bond to spectators, and not if one of its ligands is their like. Any other bond to one counts as another species, and so as another step. Whether such a layer would form, or last at a process's temperature, isn't tested here.", "the_layer_alone_in_rev-vdW-DF2": {"copies_by_their_bonds": {"I to 3 Ir": 4, "I to 2 Ir": 1, "I to 1 Ir": 1}}, "known_errors": ["Against 9 binding energies of H, O and small molecules on Ru, Rh and Ir, derived from measurements, the mean absolute error was 0.33 eV (29% of the mean size) in rev-vdW-DF2, 0.49 (43%) in r²SCAN+rVV10, 0.33 (29%) in optB88-vdW and 0.29 (25%) in RPBE. In rev-vdW-DF2, all of them were too strong. RPBE's error is mostly that of NH₃ and two alkanes, which it binds too weakly or not at all. In rev-vdW-DF2, 7 differences between them of over 0.2 eV (0.61 on average) were 25% off, and 100% had the right sign. So rev-vdW-DF2 missed our pass mark (0.2 eV and 25%, with differences under 50% off and 85% right in sign). Trends between faces are barely tested. No measured case had a halogen, a precursor or a large ligand, or was on Mo or a compound.", "That check is of clean faces. Among spectators only two values were checked, water's binding among O on Ru and CO's barrier to burning among O on Rh (with 0.44 of a layer, against the measured 0.5), and the mean absolute error was 0.18 eV (20% of the mean size) in rev-vdW-DF2, 0.33 (37%) in r²SCAN+rVV10, 0.18 (21%) in optB88-vdW and 0.27 (30%) in RPBE. These are too few for a pass.", "A lower arrangement may exist. A fragment that is no step's reactant has seldom had such a start.", "Of 161 random states and tops on covered faces, a search twice as long from another seed found one lower by over 0.1 eV for 29 (18%), by 1.12 eV at most, and only a higher one for 25. It found one for 1 of the 2 that had none.", "In 14 random cases with no spin in the narrower cells, VASP's r²SCAN+rVV10 gave the saddles' heights over their two ends within 0.008 eV of this program's on average (1.0% of their mean size), and 0.04 eV at worst."], "search": "The learned potential PET-MAD relaxed 56 starts, and then 32 changes to the lowest. Another learned potential relaxed the lowest again. DFT relaxed 5 of the proposed structures.", "reaction": "CH4(g) → CH4*", "its_energy_eV": {"covered": {"rev-vdW-DF2": -0.23, "r²SCAN+rVV10": -0.28, "optB88-vdW": -0.29, "RPBE": 0.13, "range": "0.42 eV, 181% of their mean size (0.06 eV without RPBE)", "signs": "differ, but only by RPBE's"}, "clean": {"rev-vdW-DF2": -0.14, "r²SCAN+rVV10": -0.19, "optB88-vdW": -0.18, "RPBE": 0.09}}, "rise_from_the_clean_face_eV": {"rev-vdW-DF2": -0.1, "r²SCAN+rVV10": -0.1, "optB88-vdW": -0.12, "RPBE": 0.03, "range": "0.15 eV, of values near zero (0.02 eV without RPBE)", "signs": "too near zero to tell"}, "in_rev-vdW-DF2": {"bonded": "it lies clear of the slab", "bonded_on_the_clean_face": "no bond to the slab", "bonds_to_the_slab_Å": "none, and the nearest contact is 2.97 Å", "own_bonds_Å": {"C1–H2": 1.1, "C1–H3": 1.1, "C1–H4": 1.1, "C1–H5": 1.1}, "bader_charge_e": -0.03, "bader_charges_e": {"C1": -0.02, "H2": 0.01, "H3": -0.01, "H4": 0.0, "H5": -0.01}, "work_function_eV": {"the_layer_alone": 4.55, "with_it": 4.55}, "wavenumbers_cm-1": "64 77 84 96 110 114 1277 1284 1288 1495 1498 2927 3018 3041 3045", "to_the_nearest_spectators_Å": ["H4–I(l) 3.59", "H3–I(l) 3.59", "H5–I(l) 3.62"], "structure_Å": "C1 0.00 0.00 3.85; H2 -0.26 -0.12 2.79; H3 -0.74 0.65 4.34; H4 1.00 0.45 3.92; H5 0.00 -0.98 4.33; I(l) 1.32 3.54 2.11; I(l) -2.61 2.80 2.15; I(l) -0.60 -3.90 2.28"}, "run_times": ["a search for a fragment's layers with the learned potential PET-MAD (106 atoms): 1,643 s on 16 vCPUs (AMD EPYC).", "anneals by molecular dynamics, and relaxations with a learned potential, and not DFT (102 atoms): 94 s on one shared H100.", "relaxations with a learned potential, and not DFT, 2 runs (102 to 107 atoms): 1 to 2 s each on one shared H100.", "rev-vdW-DF2 relaxation of a slab in our DFT code, 9 runs (102 to 107 atoms): 122 to 616 s each on 16 vCPUs (AMD EPYC, Intel Xeon).", "rev-vdW-DF2 single point on a slab in our DFT code, with a search for lower electronic states, 4 runs (102 to 107 atoms): 80 to 899 s each on 16 vCPUs (AMD EPYC, Intel Xeon).", "a search for a fragment's poses with the learned potential PET-MAD (101 atoms): 83 s on 16 vCPUs (AMD EPYC).", "a search for a fragment's poses among spectators with the learned potential PET-MAD (107 atoms): 481 s on 16 vCPUs (Intel Xeon).", "r²SCAN+rVV10 single point on a slab in our DFT code, with a search for lower electronic states, 2 runs (102 to 107 atoms): 294 to 486 s each on 16 vCPUs (AMD EPYC, Intel Xeon).", "optB88-vdW single point on a slab in our DFT code, with a search for lower electronic states, 2 runs (102 to 107 atoms): 91 to 139 s each on 16 vCPUs (AMD EPYC).", "RPBE single point on a slab in our DFT code, with a search for lower electronic states, 2 runs (102 to 107 atoms): 66 to 110 s each on 16 vCPUs (AMD EPYC, Intel Xeon).", "rev-vdW-DF2 force constants of an adsorbate by finite differences in our DFT code (107 atoms): 1,652 s on 16 vCPUs (Intel Xeon)."]}